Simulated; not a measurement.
{"formula": "Sr4Ta2O9", "space_group": "P6_3/m", "property": "Seebeck coefficient against doping and temperature", "of": {"carriers": "holes"}, "method": {"name": "Boltzmann equation at a constant relaxation time, on r²SCAN's bands with spin–orbit coupling", "program": "The DFT code and BoltzTraP2 26.3.1", "known_error": "In our only tests with gaps over 1 eV in r²SCAN, on three oxides and TiCoSb, whose gaps reach 2.2 eV, it fell short of all 14 measured coefficients, typically by a third. Our checks add no k-points between the lines that a note describes, so a value can occasionally be off by several times what they show, above all where many bands cross near an edge, as in a supercell."}, "notes": ["Each mass is that of one parabolic band with as many holes and the same conductivity or Seebeck coefficient.", "The values without an axis are for grains of all orientations side by side.", "While one sign of carrier conducts, the coefficient depends on how the relaxation time changes with energy, and not on its length. The second set of values has scattering in proportion to the density of states, which in doped crystals missed measurements by more, nearly always falling short, and sometimes had the wrong sign.", "Doping only moves the Fermi level in the static crystal's bands, which is crude at 10²¹ per cm³. Phonon drag and polarons are left out, and whether the crystal can be so doped or so heated isn't calculated.", "The remaining notes are on the crystal's structure and ground state.", "In a wide-gap oxide of Ti, V, Nb, Ta, Mo or W, the gap in r²SCAN is typically 0 to 15% below the measured edge of absorption, by our tests."], "caution": "Some of these results are doubtful; see the notes after them.", "structure": {"cell": {"a": 5.886, "c": 15.69}, "sites": [["Sr", "2a", 0, 0, 0.25], ["Sr", "2b", 0, 0, 0], ["Sr", "4f", "1/3", "2/3", 0.1374], ["Ta", "4f", "1/3", "2/3", 0.6548], ["O", "6h", 0.4496, 0.04, 0.25], ["O", "12i", 0.0823, 0.3505, 0.6029]], "relaxed_in": "r²SCAN", "starting_structure": "a calculated one from the Materials Project"}, "values": {"net_doping_per_cm3": [1e+18, 1e+19, 1e+20, 1e+21], "seebeck_coefficient_microvolt_per_K": {"300 K": [759, 560, 362, 163], "600 K": [805, 607, 408, 208], "900 K": [840, 642, 443, 245]}, "seebeck_coefficient_with_scattering_by_density_of_states_microvolt_per_K": {"300 K": [725, 527, 329, 140], "600 K": [794, 596, 398, 201], "900 K": [831, 632, 434, 236]}, "seebeck_coefficient_by_axis_microvolt_per_K": {"a": {"300 K": [761, 563, 364, 165], "600 K": [804, 605, 407, 206], "900 K": [836, 638, 440, 241]}, "c": {"300 K": [null, null, null, null], "600 K": [null, null, null, null], "900 K": [null, null, null, null]}}, "conductivity_over_relaxation_time_1e18_per_ohm_m_s": {"300 K": [0.004, 0.04, 0.39, 3.4], "600 K": [0.0023, 0.023, 0.22, 2.0], "900 K": [0.0016, 0.016, 0.16, 1.5]}, "conductivity_over_relaxation_time_by_axis_1e18_per_ohm_m_s": {"a": {"300 K": [0.0052, 0.052, 0.51, 4.5], "600 K": [0.003, 0.03, 0.3, 2.7], "900 K": [0.002, 0.02, 0.2, 1.9]}, "c": {"300 K": [null, null, null, null], "600 K": [null, null, null, null], "900 K": [null, null, null, null]}}, "fermi_level_below_the_valence_band_top_eV": {"300 K": [-0.18, -0.12, -0.06, 0.01], "600 K": [-0.41, -0.29, -0.17, -0.05], "900 K": [-0.65, -0.48, -0.3, -0.11]}, "conductivity_mass_in_electron_masses": {"300 K": [7.1, 7.1, 7.2, 8.2], "600 K": [12, 12, 13, 14], "900 K": [18, 18, 18, 19]}, "seebeck_mass_in_electron_masses": {"300 K": [7.8, 7.8, 7.7, 6.9], "600 K": [5.6, 5.6, 5.5, 5.2], "900 K": [4.9, 4.9, 4.9, 4.7]}, "highest_power_factor_over_relaxation_time_1e10_W_per_m_K2_s": {"300 K": 9.5, "600 K": 8.9, "900 K": 8.8}, "doping_at_that_power_factor_per_cm3": {"300 K": 7e+20, "600 K": 1e+21, "900 K": 1e+21}, "seebeck_coefficient_at_that_power_factor_microvolt_per_K": {"300 K": 193, "600 K": 208, "900 K": 245}, "gap_of_these_bands_eV": 4.85}, "ground_state": {"method": "r²SCAN", "program": "dft", "energy_above_hull_meV_per_atom": 7, "magnetic_order": "none"}, "notes_on_the_results": {"notes": ["The holes are so heavy that they may hop rather than move in bands, which the calculation assumes.", "The bands have a gap of 4.85 eV, against a gap of 4.88 eV without spin–orbit coupling.", "The sums count the calculated bands' states within 1.2 eV of the band edges, with BoltzTraP2's limit on the Fermi function's argument (fd._FD_XMAX) set to 60. For the second set, our script finds the mean squared velocity at each energy in bins of 0.005 meV, on up to eight randomly shifted k-meshes.", "BoltzTraP2 interpolated the bands from 546 k-points that symmetry leaves distinct, and misses further points near the edges by about 2 meV. The crystal's lattice planes lie up to 15.7 Å apart, so each k-point near a band edge was put on a line of 16 across the zone, at right angles to those planes. As a check, the sums were repeated with lines of half as many, and with a Fourier series that is smoother from one line to the next, each time with other random shifts. That changes the given tables of Seebeck coefficients and conductivities by 3% or less, with a coefficient's size taken as at least 86 μV/K and at most 500. Any that it changes by over 5%, or doesn't give, is null, as is an axis's coefficient wherever its conductivity is. So is any mass or power factor that rests on one, or itself changes by over 10%, or whose best doping isn't settled.", "The highest power factor is sought among the dopings of 10¹⁷ to 10²¹ per cm³ that give the coefficient the carriers' own sign, and leave the Fermi level within 0.5 eV of the gap. At 600 and 900 K it is still rising at one of those limits.", "The remaining notes are on the crystal's structure and ground state.", "The crystal's relaxation began in space group P-1 with 30 atoms in the primitive cell, and ended within 0.03 Å of the higher symmetry of space group P6_3/m.", "The crystal lies 7 meV per atom above another structure of this formula, one from Alexandria in space group P2_1/c."]}, "run_times": {"this_property": ["r²SCAN+SOC single point with band energies, 2 runs (30 atoms, 24 k-points): 1.7 min (bands at 61 k-points) and 1.8 min (bands at 58 k-points) on 16 vCPUs (Intel Xeon).", "r²SCAN+SOC single point with band energies, 3 runs (30 atoms, 24 k-points): from 2.3 min (bands at 158 k-points) to 8.3 min (bands at 157 k-points) on 16 vCPUs (Intel Xeon), summing to 13 min.", "BoltzTraP2, band interpolation and Boltzmann transport, 3 runs (30 atoms, 33 bands): from 33 s (274 irreducible k-points) to 75 s (546 irreducible k-points) on 4 vCPUs (AMD EPYC), summing to 3.0 min.", "Together these used 4.6 vCPU-hours."]}}